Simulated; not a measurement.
{"formula": "Zr3TiTe20", "space_group": "Amm2", "property": "relaxed structure and formation energy", "method": {"name": "r²SCAN+rVV10", "program": "dft", "known_error": "On layered crystals in our tests, it missed measured formation enthalpies by 0.08 eV per atom and volumes by 1.9% on average. Its competing phases and elements may have used any of our builds. Put on one zero, their energies agreed within 0.13 meV per atom in nine of ten, but about one magnetic run in fifty ended in another state."}, "notes": ["A learned potential took the relaxation's first steps, and DFT finished it. No distortion of lower symmetry was looked for, except any that an order of spins or orbitals brings, so the crystal may be unstable against one.", "The values with spin–orbit coupling rest on a further run, with no atom moved. All the others leave it out.", "The hull is built from a list of measured and predicted phases of these elements, in the same method. Most of those were relaxed by a learned potential and then loosely by DFT, which in a few left the potential's cell as it was.", "In our tests the cohesive energies of 22 transition metals missed by 0.4 eV per atom on average, and a compound carries its elements' errors in proportion.", "A label such as Zr1 counts that element's sites, in the structure's order.", "The formation energy is relative to ω-Zr (lower in r²SCAN+rVV10 than its usual form), ω-Ti (lower in r²SCAN+rVV10 than its usual form) and trigonal Te.", "Our list of phases has no other structure of this formula, so none was compared."], "caution": "Some of these results are doubtful; see the notes after them.", "structure": {"cell": {"a": 27.377, "b": 3.993, "c": 14.708}, "sites": [["Zr", "2a", 0, 0, 0], ["Zr", "4c", 0.252, 0, 0.3724], ["Ti", "2b", 0.5, 0, 0.0087], ["Te", "2a", 0, 0, 0.349], ["Te", "2b", 0.5, 0, 0.3639], ["Te", "4c", 0.0503, 0, 0.6153], ["Te", "4c", 0.0932, 0, 0.8946], ["Te", "4c", 0.158, 0, 0.4749], ["Te", "4c", 0.2027, 0, 0.7559], ["Te", "4c", 0.2501, 0, 0.0234], ["Te", "4c", 0.3032, 0, 0.7586], ["Te", "4c", 0.3438, 0, 0.4813], ["Te", "4c", 0.4106, 0, 0.9055], ["Te", "4c", 0.4505, 0, 0.6169]], "relaxed_in": "r²SCAN+rVV10", "before_relaxation": {"source": "a guess, made by putting other elements into another crystal's structure, and relaxing or resizing it with learned potentials", "space_group": "Amm2", "cell": {"a": 27.45, "b": 4.024, "c": 15.381}, "sites": [["Zr", "2a", 0, 0, 0], ["Zr", "4c", 0.2522, 0, 0.3729], ["Ti", "2b", 0.5, 0, 0.0071], ["Te", "2a", 0, 0, 0.3557], ["Te", "2b", 0.5, 0, 0.3683], ["Te", "4c", 0.05, 0, 0.6113], ["Te", "4c", 0.0931, 0, 0.8979], ["Te", "4c", 0.1584, 0, 0.4725], ["Te", "4c", 0.2031, 0, 0.7607], ["Te", "4c", 0.2508, 0, 0.0175], ["Te", "4c", 0.3032, 0, 0.7631], ["Te", "4c", 0.3442, 0, 0.4777], ["Te", "4c", 0.4107, 0, 0.9053], ["Te", "4c", 0.4508, 0, 0.6109]]}}, "values": {"formation_energy_eV_per_atom": -0.529, "energy_above_hull_meV_per_atom": 4, "cohesive_energy_eV_per_atom": 3.57, "band_gap_eV": 0.0, "states_at_fermi_level_per_eV_per_atom": 0.03, "unenhanced_sommerfeld_coefficient_mJ_per_K2_per_mol_of_atoms": 0.07, "density_g_per_cm3": 5.94, "volume_Å3_per_atom": 33.5, "magnetic_order": "none", "formation_energy_with_spin_orbit_eV_per_atom": -0.524, "band_gap_with_spin_orbit_eV": 0.0, "states_at_fermi_level_with_spin_orbit_per_eV_per_atom": 0.02, "dimensions_of_bonding": 2, "is_polar": true, "nearest_neighbours_Å": {"Te–Te": 2.71, "Ti–Te": 2.88, "Zr–Te": 2.96}, "neighbours": {"Zr1 and Zr2": "8 Te at 2.96 to 2.99 Å", "Ti": "8 Te (2 at 2.88, 4 at 2.89 and 2 at 2.92 Å)", "Te1 and Te7": "2 Zr at 2.99 Å (84° apart) and 4 Te at 3.30 to 3.31 Å", "Te2": "2 Ti at 2.92 Å (86° apart) and 4 Te at 3.22 Å", "Te3, Te6 and Te8": "1 Te at 2.75 Å and 2 Zr at 2.96 Å", "Te4, Te5 and Te9": "4 Te (2 at 2.92 to 2.93 and 2 at 3.30 to 3.31 Å) and 1 Zr at 2.98 to 2.99 Å", "Te10": "1 Ti at 2.88 Å and 4 Te (2 at 2.93 and 2 at 3.22 Å)", "Te11": "1 Te at 2.71 Å and 2 Ti at 2.89 Å"}, "shortest_distances_of_other_pairs_Å": {"Zr–Zr": 3.99, "Ti–Ti": 3.99}, "lowest_mixture_of_other_formulas": [{"formula": "ZrTe5", "space_group": "Cmcm", "share_of_atoms": 0.75, "formation_energy_eV_per_atom": -0.573, "structure_is_from": "the Materials Project"}, {"formula": "TiTe2", "space_group": "P-3m1", "share_of_atoms": 0.125, "formation_energy_eV_per_atom": -0.83, "structure_is_from": "the Materials Project"}, {"formula": "Te", "share_of_atoms": 0.125}], "energy_above_that_mixture_meV_per_atom": 4}, "notes_on_the_results": {"notes": ["The states at the Fermi level are averaged over about 0.1 eV. Its bands overlap so little that this average may be what gives it most of them, so they and the Sommerfeld coefficient are only rough.", "Through its 8 Te, each Zr shares faces with 2 Zr. Through its 8 Te, Ti shares faces with 2 Ti.", "The strongest bonds, judged by their lengths, form layers, and the shortest contact between those is Te–Te at 4.17 Å.", "No lower state came from starting with parallel or opposed spins.", "Any gap is under 0.05 eV, as the valence and conduction bands touch or nearly do. They are at most 0.01 eV apart.", "With spin–orbit coupling any gap is at most 0.04 eV.", "Its bands, in r²SCAN+rVV10, touch or overlap only slightly, and that functional can close a real gap."]}, "run_times": {"relaxation_and_ground_state": ["The learned potential PET-MAD, first guess at the structure, which DFT may not use (24 atoms): 11 s on 4 vCPUs (AMD EPYC).", "r²SCAN+rVV10 single point, 11 runs: from 18 s (24 atoms, 80 k-points, light settings) to 6.0 min (48 atoms, 24 k-points, spin-polarised, light settings) on 16 vCPUs (Intel Xeon), summing to 16 min.", "r²SCAN+rVV10 relaxation, 2 runs (24 atoms): 45 s (48 k-points, 9 steps) and 2.7 min (160 k-points, 6 steps) on 16 vCPUs.", "r²SCAN+rVV10 single point with band energies, 3 runs (24 atoms, 80 k-points): from 79 s (bands at 19 k-points) to 1.7 min (bands at 76 k-points) on 16 vCPUs (Intel Xeon), summing to 4.5 min.", "r²SCAN+rVV10 single point with density of states (24 atoms, 40 k-points, 320-point k-mesh for the density of states): 3.9 min on 16 vCPUs (Intel Xeon).", "r²SCAN+rVV10+SOC single point with density of states (24 atoms, 40 k-points, 320-point k-mesh for the density of states): 2.2 h on 16 vCPUs (Intel Xeon).", "r²SCAN+rVV10+SOC single point with band energies (24 atoms, 40 k-points, bands at 12 k-points): 3.3 min on 16 vCPUs (Intel Xeon).", "Together these used 43 vCPU-hours."]}}